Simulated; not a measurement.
{"material": "amorphous As₃₉Ge₃₀Te₃₁", "nominal_atomic_percent": {"As": 39.0, "Ge": 30.0, "Te": 31.0}, "how_its_cells_were_made": "A learned potential (a NEP) cooled 6 melts of about 100 atoms (starting temperature 1200 K) at 0.7 K/ps, under 0.3 GPa, and another, PET-MAD, annealed them. VASP, in r²SCAN+rVV10 without spin, then relaxed each glass's atoms and volume at 0 K. The melts were cooled under a load, which was chosen to bring six trial glasses near their measured densities. So fast a quench leaves more disorder than a real glass has, and the composition may really crystallise or unmix.", "cell": "Number 1 of 6. One cell's values scatter about the glass's.", "atoms_in_the_cell": {"As": 38, "Ge": 29, "Te": 30}, "structure": {"method": "A learned potential's quench, last relaxed in r²SCAN+rVV10 by our DFT code.", "cubic_cell_side_angstrom": 14.132, "positions_angstrom": {"As": [[9.76, 12.17, 12.09], [0.58, 2.51, 9.56], [0.66, 3.85, 11.66], [4.96, 4.58, 5.07], [12.57, 12.11, 9.51], [12.59, 13.56, 7.52], [7.2, 9.28, 12.57], [5.38, 2.56, 3.75], [1.84, 10.85, 7.36], [7.59, 6.3, 10.11], [2.45, 0.78, 7.44], [6.86, 6.54, 3.67], [1.92, 7.71, 14.01], [6.71, 9.5, 0.85], [1.77, 5.89, 9.51], [11.17, 0.56, 10.65], [7.77, 3.09, 3.3], [14.1, 1.97, 13.18], [0.47, 12.76, 10.73], [5.22, 12.84, 4.37], [4.31, 8.59, 11.25], [1.25, 7.46, 2.21], [2.71, 13.59, 5.34], [2.46, 8.28, 9.62], [7.51, 6.81, 12.52], [14.09, 3.52, 2.46], [5.07, 7.0, 7.16], [10.64, 10.37, 2.86], [11.01, 1.23, 8.33], [0.23, 8.99, 10.46], [9.57, 9.87, 13.01], [0.8, 12.07, 5.49], [8.62, 10.1, 4.28], [5.7, 4.58, 7.44], [4.86, 1.22, 7.74], [7.4, 12.02, 3.28], [8.93, 1.15, 1.52], [10.8, 12.07, 6.58]], "Ge": [[7.01, 12.11, 0.78], [12.5, 3.17, 8.65], [1.73, 11.01, 3.48], [2.12, 12.82, 8.85], [2.69, 6.19, 7.25], [5.67, 13.13, 8.34], [3.99, 6.34, 0.65], [8.1, 8.33, 2.59], [11.84, 6.77, 3.42], [4.14, 9.45, 0.82], [8.59, 4.99, 4.73], [4.99, 6.55, 12.49], [6.63, 0.77, 12.5], [5.85, 0.88, 5.47], [13.62, 0.88, 11.02], [8.97, 13.86, 3.61], [13.59, 5.81, 1.91], [13.82, 10.3, 8.43], [12.28, 9.08, 4.25], [5.82, 7.89, 9.41], [1.91, 12.84, 1.83], [9.16, 8.1, 9.37], [3.08, 7.0, 3.86], [2.98, 3.29, 12.32], [0.01, 9.51, 2.67], [10.43, 2.63, 11.69], [7.26, 12.51, 11.64], [12.05, 9.82, 6.67], [11.12, 4.85, 4.78]], "Te": [[10.29, 7.52, 1.43], [5.53, 11.32, 6.44], [11.71, 2.83, 3.3], [3.13, 3.85, 0.71], [7.03, 4.98, 1.58], [10.33, 7.82, 7.02], [1.23, 7.72, 5.71], [4.58, 4.64, 10.78], [1.88, 0.92, 3.31], [13.39, 10.27, 0.28], [6.35, 0.88, 1.06], [10.93, 8.53, 11.23], [11.39, 12.76, 4.08], [3.98, 9.6, 3.54], [3.97, 0.9, 11.89], [13.6, 13.01, 0.8], [13.17, 4.62, 6.62], [4.24, 11.93, 10.13], [7.39, 9.98, 9.06], [7.85, 3.08, 12.02], [8.02, 13.58, 9.3], [8.46, 1.04, 5.79], [11.72, 2.73, 13.96], [8.32, 4.64, 7.28], [13.58, 6.63, 13.53], [9.82, 12.79, 0.5], [11.26, 4.72, 10.36], [2.56, 3.92, 5.85], [13.53, 6.98, 8.88], [3.96, 12.17, 0.33]]}}, "density": {"method": "The volume that VASP's r²SCAN+rVV10 gave after the learned potential's quench.", "known_error": "It was about 4% under the measured density in 32 chalcogenide glasses and films.", "g_per_cm3": 5.17}, "thermal_conductivity": {"method": "Calculated by the harmonic theory of Allen and Feldman, in r²SCAN+rVV10 without spin, by our plane-wave PAW DFT code. That relaxed the cell's atoms again at its volume, to 0.003 eV/Å, and found its force constants by perturbation theory, at 300 eV and Γ. They were interpolated to 4×4×4 wavevectors. The long-ranged forces of the Born charges are left out in this cell, and the levels there are smeared by 0.05 eV. A mode's diffusivity sums its couplings to the others by the heat flux, and we gave that sum's delta function a Gaussian's standard deviation of 0.42 meV, which is four spacings of the lower half of the modes. The modes have Bose–Einstein statistics, and the structure is frozen at every temperature. Anharmonicity, the long free paths of sound waves, any electrons' heat and a film's interfaces are left out.", "known_error": "It usually reads low, and it failed its check on changes. For about 35 chalcogenide glasses and films at room temperature, it gave a median of about 0.75 of the measured value, and 0.6 to 1.15 for eight in ten. Most bulk selenides read about 0.7, as did Ge₂Sb₂Te₅, the best-measured film, while one laboratory's films and two Te-rich glasses mostly read high. It followed the changes among bulk Ge–Ga–Se glasses, but among like tellurides it did worse than assuming none. Other temperatures are unchecked, and many such glasses soften or crystallise below 600 K.", "at_300_k_w_per_m_k": 0.147, "along_x_y_and_z_at_300_k_w_per_m_k": [0.154, 0.152, 0.136], "by_temperature_w_per_m_k": {"100 K": 0.133, "150 K": 0.141, "200 K": 0.144, "250 K": 0.146, "300 K": 0.147, "400 K": 0.148, "500 K": 0.149, "600 K": 0.149}, "notes_on_the_results": {"cautions": ["Its response to a field was very uneven, or off by over 10% by the program's estimate, so it was run again without the field."]}}, "run_times": ["r²SCAN+rVV10 relaxation, perturbation theory with a field and Allen–Feldman sums in our DFT code (97 atoms): 1,166 s on 16 vCPUs (AMD EPYC).", "r²SCAN+rVV10 relaxation, perturbation theory and Allen–Feldman sums in our DFT code (97 atoms): 729 s on 16 vCPUs (AMD EPYC)."]}